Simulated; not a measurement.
{"formula": "La2Ru2Cu", "space_group": "Immm", "property": "plasma frequency and Fermi velocity", "method": {"name": "r²SCAN", "program": "The DFT code and BoltzTraP2 26.3.1", "known_error": "In our tests on 28 metals, its plasma frequencies missed the measured ones by 13% in the median and were mostly too high, most of all in the magnets Fe and FeSn, at 1.7 and 2.6 times the measured."}, "notes": ["BoltzTraP2 interpolated the bands from 2158 irreducible k-points. The sums over the Fermi surface are at 300 K, without spin–orbit coupling. The plasma frequency is Drude's, unscreened. All electrons are taken to have one mean free path λ, which isn't calculated. Correlations that make electrons heavier are left out."], "caution": "The crystal's structure or ground state is in some doubt; see the notes after the results.", "values": {"plasma_frequency_eV": 3.67, "rms_fermi_velocity_1e5_m_per_s": 4.54, "resistivity_times_mean_free_path_1e-16_ohm_m2": 17.9, "lowest_plasma_frequency_eV": 2.91, "highest_plasma_frequency_eV": 4.64, "resistivity_times_mean_free_path_along_best_axis_1e-16_ohm_m2": 11.9, "resistivity_times_mean_free_path_along_worst_axis_1e-16_ohm_m2": 24.6}, "structure": {"cell": {"a": 4.494, "b": 5.587, "c": 8.352}, "sites": [["La", "4i", 0, 0, 0.2858], ["Ru", "4g", 0, 0.2601, 0], ["Cu", "2b", 0, 0.5, 0.5]], "relaxed_in": "r²SCAN", "starting_structure": "a calculated one from the Alexandria database"}, "ground_state": {"method": "r²SCAN", "program": "dft", "energy_above_hull_meV_per_atom": 54, "magnetic_order": "none"}, "notes_on_the_results": {"notes": ["The plasma frequency is 4.64 eV along b, 3.23 along c and 2.91 along a, with a root mean square of 3.67. On their own k-mesh, these sums have 0.53 states per eV and atom at the Fermi level.", "The resistivity times λ is 11.9 × 10⁻¹⁶ Ω m² along b, 23.3 along a and 24.6 along c, with a harmonic mean of 17.9.", "The remaining notes are on the crystal's structure and ground state.", "Started from a learned potential's guess instead, DFT relaxes the crystal into another form, with space group Immm and 21.50 Å³ per atom, which is 15 meV per atom lower, and which the energy above the hull doesn't count."]}, "run_times": {"this_property": ["r²SCAN single point with band energies, 5 runs (5 atoms, 576 k-points): from 16 s (bands at 132 k-points) to 25 s (bands at 320 k-points) on 4 vCPUs, summing to 93 s.", "r²SCAN single point with band energies, 3 runs (5 atoms, 576 k-points): from 12 s (bands at 1,079 k-points) to 16 s (bands at 1,024 k-points) on 16 vCPUs (AMD EPYC), summing to 41 s.", "BoltzTraP2, band interpolation and Boltzmann transport, 4 runs (5 atoms, 5 bands): from 4 s (132 irreducible k-points) to 27 s (2,158 irreducible k-points) on 4 vCPUs (AMD EPYC), summing to 45 s.", "Together these used 20 vCPU-minutes."]}}